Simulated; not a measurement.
{"formula": "CoPtTe4", "space_group": "P2/m", "property": "one free layer's structure and bands, and the energy to peel it off the crystal", "method": {"name": "r²SCAN+rVV10", "program": "dft", "known_error": "In our tests its exfoliation energies lay within the wide scatter of measurements for three crystals and 35% under the one measurement for a fourth, and of gapless layers only graphene has been compared, whose work function it put 0.3 eV too low."}, "notes": ["Energies are for each Å² that the layer has in the crystal.", "The layer's values leave out spin–orbit coupling.", "The shortest contact between the crystal's layers is Te–Te.", "The layer was relaxed with about 14 Å of vacuum between its images, keeping its symmetry, and wasn't tested for distortions or unstable vibrations. Its cell is converged to about 0.3% by its stress, with any steps made between relaxations in fixed cells.", "The space group and the ground state are the bulk crystal's, as are the sizes of the errors in the later notes, though their warnings about the method hold for the layer too."], "values": {"exfoliation_energy_meV_per_Å2": 37.3, "exfoliation_energy_meV_per_atom": 165, "layer_band_gap_eV": 0.0, "layer_states_at_fermi_level_per_eV_per_atom": 0.31, "layer_work_function_eV": 5.1, "layer_magnetic_order": "none", "layer_thickness_between_outermost_nuclei_Å": 2.94, "layer_strain_when_freed_percent": {"least": -4.4, "greatest": -4.1}, "layer_spacing_in_the_crystal_Å": 5.35, "shortest_contact_between_layers_Å": 3.44}, "structure": {"free_layer": {"layer_group_in_its_standard_setting": "p2/m11", "cell": {"a": 3.751, "b": 6.515, "gamma": 90.0}, "columns": ["element", "x", "y", "height_Å"], "atoms": [["Co", 0.0, 0.0, 0.0], ["Pt", 0.5, 0.5, 0.0], ["Te", 0.0, 0.3162, -1.471], ["Te", 0.5, 0.8481, -1.437], ["Te", 0.5, 0.1519, 1.437], ["Te", 0.0, 0.6838, 1.471]], "relaxed_in": "r²SCAN+rVV10"}, "bulk_crystal": {"cell": {"a": 5.35, "b": 3.91, "c": 6.814, "beta": 90.34}, "sites": [["Co", "1a", 0, 0, 0], ["Pt", "1f", 0, 0.5, 0.5], ["Te", "2m", 0.2502, 0, 0.319], ["Te", "2n", 0.2424, 0.5, 0.8474]], "relaxed_in": "r²SCAN+rVV10", "starting_structure": "a calculated one from the Alexandria database"}}, "ground_state": {"method": "r²SCAN+rVV10", "program": "dft", "energy_above_hull_meV_per_atom": 7, "magnetic_order": "none"}, "run_times": {"this_property": ["r²SCAN+rVV10 single point, 13 runs (6 atoms): from 15 s (1,456 k-points) to 33 s (112 k-points, spin-polarised, cell with vacuum) on 16 vCPUs (AMD EPYC), summing to 4.9 min.", "r²SCAN+rVV10 single point, 2 runs (6 atoms, cell with vacuum): 27 s (112 k-points) and 31 s (135 k-points) on 4 vCPUs (AMD EPYC).", "r²SCAN+rVV10 relaxation in a fixed cell, 7 runs (6 atoms, 112 k-points, cell with vacuum): from 12 s (4 steps) to 15 s (5 steps) on 16 vCPUs (AMD EPYC), summing to 93 s.", "r²SCAN+rVV10 single point with band energies (6 atoms, 135 k-points, bands at 161 k-points, cell with vacuum): 13 s on 16 vCPUs (AMD EPYC).", "Together these used 1.8 vCPU-hours."]}}